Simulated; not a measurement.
{"material": "A free film of wurtzite (P6₃mc) ZnO with (10-10) faces, 6 layers of cations thick, in a 2×1 cell, at its crystal's own lattice, with 3 × (H2O taken up) on each face of the cell", "series": ["A free film of wurtzite (P6₃mc) ZnO with (10-10) faces, 6 layers of cations thick, in a 2×1 cell, at its crystal's own lattice, with n × (H2O taken up) on each face of the cell. What changes is the number n.", "A free film of wurtzite (P6₃mc) ZnO with (10-10) faces, 6 layers of cations thick, in a 2×1 cell, at its crystal's own lattice, with both faces ended alike. What changes is the ending.", "A free film of a compound in the phase wurtzite (P6₃mc) with (10-10) faces, 6 layers of cations thick, in a 2×1 cell, at its crystal's own lattice, with 3 × (H2O taken up) on each face of the cell. What changes is the compound."], "method": "Plane-wave PAW DFT in VASP 6.6.1, with static nuclei and a 600 eV cutoff, on a neutral periodic film of Zn24O30H12 with 14 Å of vacuum and a dipole correction. It was cut from the crystal's r²SCAN+rVV10 structure (indexed on a cell of 3.231, 3.231 and 5.200 Å at 90.0°, 90.0° and 120.0°), with a face of 6.461 × 5.200 Å at 90.0°. Energies are on a 3×2 k-mesh that is shifted off Γ. Levels are on a 3×4 one with Γ, which can miss a band's edge, and so are HSE06's energies, as differences from r²SCAN+rVV10's. One-shot HSE06 is HSE06's energy and levels on r²SCAN+rVV10's orbitals, without self-consistency. There is no vibrational energy, substrate or electrode. The learned potential PET-MAD, with an electrostatic term of ours, relaxed 860 arrangements of a face on 2 cuts of the crystal, with the inside held, and then 64 whole films. With its steps, r²SCAN+rVV10 relaxed 5 structures, and this is the lowest that keeps the phase. The others ended +0.04, +0.42, +0.47 and +0.50 eV from it. No larger cell was searched, and no other phase unless the film fell into it. Its cations were cut only as they can be in the face's smallest cell. Every atom was free, with no symmetry. The other functionals' values are single points on that structure and on its crystal's. By our own marks, a film keeps its phase if at most a twentieth of its middle layers' bonds break, as few are new, and as vectors they lie within 0.28 Å of the crystal's on average. A bond that moves by over 1.2 Å counts as broken.", "known_errors": ["r²SCAN+rVV10's adsorption energies of water, with no vibrations, against 10 heats measured on oxides' powders: 39% off on average (our mark is 25%), and 10 are too large in size; the changes between them are 59% off (mark 50%), and 26 of 33 go the right way. This missed our marks.", "r²SCAN+rVV10's adsorption energies of water and ammonia, with no vibrations, against 6 from thermal desorption off single faces of TiO2 and MgO: 24% off on average (our mark is 25%), and 5 are too large in size; the changes between them are 40% off (mark 50%), and 6 of 6 go the right way. This met our marks.", "r²SCAN+rVV10's surface energies with water, against 7 measured on powders: 62% off on average (our mark is 25%), and 0 are too large in size; the changes between them are 92% off (mark 50%), and 13 of 17 go the right way. This missed our marks.", "The crystals' ionisation energies in HSE06, one-shot or self-consistent, against 9 from photoemission on oxides and GaN: 7% off on average (our mark is 10%), and 3 are too large in size; the changes between them are 71% off (mark 50%), and 24 of 27 go the right way. This missed our marks.", "A search with twice the effort, from another seed, found a lower form, by over 0.02 J/m², in 3 of 34 films with an ending or moved ions that keep their phase. The largest gain was 0.09 J/m², or 8% of their mean surface energy.", "The records give the forms so found, but a film with no such start may have missed as much.", "With hydrogen on the faces, the levels depend on which of several nearly tied arrangements is lowest. In 33 of our first 94 watered films with several forms, those within 0.1 eV of each other differed by over 0.5 eV in the vacuum's step, and by up to 1.9 eV, or 30% of an ionisation energy.", "In PBEsol, Quantum ESPRESSO's energies for each area differ from VASP's by 1.1% on average, in 82 of our bare films.", "On average over the 27 of our bare ZnO films that had both, one-shot HSE06 differs from self-consistent HSE06 by 0.4% in the energy for each area, +0.32 eV (+5.0%) in the ionisation energy and +0.09 eV (+3.4%) in the gap."], "doubts": ["Some of these results are doubtful; see the notes after them."], "thickness_at_the_crystal's_density_nm": 1.68, "r²SCAN+rVV10_phase": "Of the 48 bonds that its middle has as cut, it has broken 0, and it has made 0 new. As vectors they lie 0.01 Å from the crystal's. The coordination there is 4.0. So it keeps its phase.", "energies": {"about": "The film's energy over that of its crystal and the gases, for the area of its two faces, so it's their mean. The cell takes up 6 H2O, as free molecules at 0 K.", "surface_energy_J_per_m2": {"r²SCAN+rVV10": -0.599, "r²SCAN": -0.611, "PBEsol": -0.671, "LDA": -1.027, "one-shot HSE06": -0.54}, "the_compound's_usual_phase": "wurtzite (P6₃mc)", "the_film's_energy_over_that_phase's_crystal_and_the_gases_meV_per_cation": {"r²SCAN+rVV10": -104.7, "r²SCAN": -106.7, "PBEsol": -117.2, "LDA": -179.4, "one-shot HSE06": -94.3}, "coverage": "8.93 × (H2O taken up) per nm²", "energy_of_the_change_from_the_bare_film_eV": {"for": "each (H2O taken up)", "r²SCAN+rVV10": -1.322, "r²SCAN": -1.208, "PBEsol": -1.168, "LDA": -1.51, "one-shot HSE06": -1.083, "methods_agree_on_the_sign": "yes"}}, "r²SCAN+rVV10_stress": {"about": "The film's stress beyond its crystal's, as the mean of its two faces. It's positive where a face would shrink, and x is along the cell's first axis.", "surface_stress_N_per_m": {"xx": -0.42, "yy": -0.74, "xy": 0.0}}, "r²SCAN+rVV10_polarisation": {"cations'_mean_shift_against_the_anions_along_x_y_and_the_normal_A": {"in_the_crystal": [0.0, 0.624, 0.0], "in_the_film's_middle": [0.0, 0.625, 0.0]}, "about_that_shift": "The film's is the crystal's, plus the mean change in each middle cation's offset from the centre of the 5 anions that are its nearest in the unstrained crystal.", "that_shift_in_the_middle_along_the_crystal's_as_percent_of_it": 100}, "levels_eV": {"the_top's_vacuum_over_the_bottom's": {"r²SCAN+rVV10": 0.0, "r²SCAN": 0.0, "PBEsol": 0.0, "LDA": 0.0}, "about_the_edges": "Against the vacuum beside each face. The film's own edges are its last filled and first empty levels, wherever in the film they lie. The crystal's edges are those of the bulk, placed by the mean potential at the middle layers' cations, so they leave out surface states and confinement.", "the_film's_own_edges": {"r²SCAN+rVV10": {"top": {"ionisation_energy": 6.26, "electron_affinity": 4.71}, "bottom": {"ionisation_energy": 6.26, "electron_affinity": 4.71}, "gap": 1.55}, "one-shot HSE06": {"top": {"ionisation_energy": 7.33, "electron_affinity": 4.41}, "bottom": {"ionisation_energy": 7.33, "electron_affinity": 4.42}, "gap": 2.91}}, "the_crystal's_edges": {"r²SCAN+rVV10": {"top": {"ionisation_energy": 6.22, "electron_affinity": 5.03}, "bottom": {"ionisation_energy": 6.22, "electron_affinity": 5.04}, "gap": 1.19}, "one-shot HSE06": {"top": {"ionisation_energy": 7.28, "electron_affinity": 4.7}, "bottom": {"ionisation_energy": 7.28, "electron_affinity": 4.7}, "gap": 2.58}}, "change_in_the_crystal's_ionisation_energy_from_the_bare_film_as_the_faces'_mean": {"r²SCAN+rVV10": -0.04, "one-shot HSE06": -0.04, "methods_agree_on_the_sign": "too close to tell"}}, "r²SCAN+rVV10_structure": {"about": "Coordinations are Hoppe's effective ones, with their weighted bond lengths. An anion's charge is Bader's, with its hydrogens'. A face's anions are those down to 1.2 Å under its outer layer of cations.", "space_group_within_0.05_A": "P2_1", "its_cut_leaves_two_like_faces": true, "the_crystal": {"coordination": 4.0, "bond_A": 1.969, "bader_charge_e": 1.27, "anions": ["4 O on 4 cations at 1.97 Å, -1.27 e"]}, "layers_of_cations_from_the_top": {"coordination": [4.0, 4.0, 4.0, 4.0, 4.0, 4.0], "bond_A": [1.959, 1.969, 1.969, 1.969, 1.969, 1.959], "bader_charge_e": [1.29, 1.27, 1.27, 1.27, 1.27, 1.29]}, "each_face's_anions_and_any_foreign_ones_inside": {"top": ["2 O on 4 cations at 1.97 Å, -1.27 e", "4 OH on 2 cations at 1.95 Å, -0.65 e", "1 OH2 on 0 cations, -0.01 e"], "bottom": ["2 O on 4 cations at 1.97 Å, -1.27 e", "4 OH on 2 cations at 1.95 Å, -0.65 e", "1 OH2 on 0 cations, -0.01 e"]}, "cell_A": [[6.461, 0.0, 0.0], [0.0, 5.2, 0.0], [0.0, 0.0, 34.2]], "fractional_positions": {"H": "0.7549 0.2740 0.7946; 0.7584 0.7802 0.7770; 0.2497 0.7078 0.7692; 0.6143 0.4262 0.7671; 0.9326 0.4333 0.7494; 0.3087 0.3841 0.7343; 0.4408 0.8852 0.2658; 0.8172 0.9342 0.2506; 0.1354 0.9273 0.2330; 0.5001 0.2090 0.2309; 0.9914 0.2814 0.2231; 0.9951 0.7753 0.2054", "O": "0.7271 0.4490 0.7864; 0.7565 0.9379 0.7617; 0.2541 0.8833 0.7605; 0.0333 0.3733 0.7300; 0.4577 0.3639 0.7294; 0.0022 0.8846 0.6776; 0.5029 0.8804 0.6776; 0.7498 0.3836 0.6503; 0.2480 0.3827 0.6489; 0.7508 0.8843 0.5958; 0.2511 0.8844 0.5956; 0.5010 0.3844 0.5681; 0.9986 0.3843 0.5680; 0.0003 0.8846 0.5139; 0.5004 0.8848 0.5138; 0.2497 0.3848 0.4864; 0.7498 0.3846 0.4863; 0.7513 0.8844 0.4321; 0.2491 0.8845 0.4321; 0.4989 0.3846 0.4046; 0.9992 0.3845 0.4044; 0.5019 0.8833 0.3512; 0.0001 0.8842 0.3498; 0.2470 0.3814 0.3225; 0.7478 0.3853 0.3225; 0.2919 0.8649 0.2707; 0.7166 0.8744 0.2701; 0.4957 0.3844 0.2396; 0.9933 0.4390 0.2384; 0.0228 0.9502 0.2136", "Zn": "0.5023 0.9831 0.7330; 0.0097 0.9928 0.7328; 0.0010 0.5068 0.6767; 0.4982 0.5026 0.6764; 0.7522 0.0036 0.6504; 0.2529 0.0039 0.6502; 0.7499 0.5045 0.5956; 0.2496 0.5048 0.5948; 0.0007 0.0047 0.5685; 0.5012 0.0046 0.5684; 0.9993 0.5050 0.5136; 0.5002 0.5050 0.5136; 0.2500 0.0049 0.4866; 0.7508 0.0049 0.4866; 0.2489 0.5046 0.4318; 0.7493 0.5047 0.4317; 0.5004 0.0049 0.4053; 0.0001 0.0046 0.4046; 0.4971 0.5044 0.3499; 0.9977 0.5041 0.3497; 0.2516 0.0036 0.3237; 0.7490 0.0073 0.3233; 0.7401 0.4938 0.2673; 0.2475 0.4840 0.2670"}}, "notes_on_the_results": {"doubts": ["It lies on another cut of the crystal than the one that breaks the fewest bonds, on which it ended higher or left its phase. Its cut leaves part of a rumpled layer on each face, so each of its layers here joins parts of two. Like films may lie on either cut, and a difference between them can be mainly due to that.", "The bare film that its change counts from lies on another cut of the crystal, so that change includes rearranging the film from one cut to the other.", "Some of its molecules are on no cation, and can turn at little cost, so its levels and the vacuum's step are those of just one of many nearly tied arrangements."]}, "run_times": ["a crystal's r²SCAN+rVV10 relaxation in VASP, with steps from PET-MAD (4 atoms): 283 s on 8 vCPUs (AMD EPYC).", "a search of the faces with the learned potential PET-MAD, 7 runs (24 to 66 atoms): 106 to 750 s each on 16 vCPUs (AMD EPYC, Intel Xeon).", "a film's r²SCAN+rVV10 relaxation in VASP, with steps from PET-MAD, 2 runs (24 atoms): 346 to 435 s each on 16 vCPUs (Intel Xeon).", "a film's r²SCAN+rVV10 relaxation in VASP, with steps from PET-MAD, 13 runs (66 atoms): 810 to 2,620 s each on 32 vCPUs (AMD EPYC, Intel Xeon).", "relaxations with the learned potential PET-MAD, 3 runs (24 to 66 atoms): 14 to 41 s each on 8 vCPUs (AMD EPYC).", "a film's single points in VASP, in r²SCAN+rVV10, r²SCAN, PBEsol and the LDA, with Bader's charges by critic2 (66 atoms): 1,331 s on 32 vCPUs (Intel Xeon).", "a film's one-shot HSE06 single point in VASP, after one in r²SCAN+rVV10 (66 atoms): 1,978 s on 32 vCPUs (AMD EPYC).", "a crystal's single points in VASP, in r²SCAN+rVV10, r²SCAN, PBEsol and the LDA, with Bader's charges by critic2, 3 runs (4 to 8 atoms): 141 to 281 s each on 8 vCPUs (AMD EPYC, Intel Xeon).", "a crystal's one-shot HSE06 single point in VASP, after one in r²SCAN+rVV10 (8 atoms): 327 s on 16 vCPUs (AMD EPYC).", "a crystal's one-shot HSE06 single point in VASP, after one in r²SCAN+rVV10, 2 runs (4 atoms): 348 to 370 s each on 8 vCPUs (AMD EPYC).", "a film's single points in VASP, in r²SCAN+rVV10, r²SCAN, PBEsol and the LDA, with Bader's charges by critic2 (24 atoms): 473 s on 16 vCPUs (AMD EPYC).", "a film's r²SCAN+rVV10 single point in VASP, as a triplet (24 atoms): 485 s on 16 vCPUs (Intel Xeon).", "a film's one-shot HSE06 single point in VASP, after one in r²SCAN+rVV10 (24 atoms): 803 s on 16 vCPUs (AMD EPYC).", "a molecule's r²SCAN+rVV10 relaxation in VASP, and its single points in the other functionals (3 atoms): 457 s on 16 vCPUs (AMD EPYC)."]}